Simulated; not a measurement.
{"formula": "K4Au2SbAs", "space_group": "Amm2", "property": "relaxed structure and formation energy", "method": {"name": "r²SCAN+rVV10", "program": "dft"}, "notes": ["A learned potential took the relaxation's first steps, and DFT finished it. No distortion of lower symmetry was looked for, except any that an order of spins or orbitals brings, so the crystal may be unstable against one.", "The values with spin–orbit coupling rest on a further run, with no atom moved. All the others leave it out.", "The hull is built from a list of measured and predicted phases of these elements, in the same method. Most of those were relaxed by a learned potential and then loosely by DFT, which in a few left the potential's cell as it was.", "In our tests the cohesive energies of 22 transition metals missed by 0.4 eV per atom on average, and a compound carries its elements' errors in proportion.", "A label such as K1 counts that element's sites, in the structure's order.", "The formation energy is relative to bcc K, fcc Au, rhombohedral Sb and grey As.", "Our list of phases has no other structure of this formula, so none was compared.", "The gap in r²SCAN+rVV10 is typically 20 to 30% too narrow, by our tests.", "With spin–orbit coupling a gap in r²SCAN+rVV10 is usually too narrow, so it needn't be nearer the real one than the gap without."], "values": {"formation_energy_eV_per_atom": -0.589, "energy_above_hull_meV_per_atom": 3, "cohesive_energy_eV_per_atom": 2.74, "band_gap_eV": 1.21, "gap_is_direct": false, "least_direct_gap_eV": 1.25, "density_g_per_cm3": 5.02, "volume_Å3_per_atom": 30.87, "magnetic_order": "none", "formation_energy_with_spin_orbit_eV_per_atom": -0.584, "band_gap_with_spin_orbit_eV": 1.1, "least_direct_gap_with_spin_orbit_eV": 1.15, "dimensions_of_bonding": 3, "is_polar": true, "nearest_neighbours_Å": {"Au–As": 2.5, "Au–Sb": 2.65, "K–K": 3.36, "K–As": 3.4}, "neighbours": {"K1": "7 K (1 at 3.36 and 6 at 3.82 to 4.20 Å), 4 Au (2 at 3.44 and 2 at 4.01 Å), 2 Sb at 3.46 and 3.55 Å and 2 As at 3.62 Å", "K2": "2 As at 3.40 and 3.44 Å, 7 K at 3.57 to 4.12 Å, 4 Au (2 at 3.59 and 2 at 3.77 Å) and 2 Sb at 3.70 Å", "Au": "1 As at 2.50 Å, 1 Sb at 2.65 Å (As–Au–Sb 178°), 2 Au at 3.00 and 3.35 Å and 8 K at 3.44 to 4.01 Å", "Sb": "2 Au at 2.65 Å (78° apart) and 8 K (2 at 3.46, 2 at 3.55 and 4 at 3.70 Å)", "As": "2 Au at 2.50 Å (74° apart) and 8 K (2 at 3.40, 2 at 3.44 and 4 at 3.62 Å)"}, "lowest_mixture_of_other_formulas": [{"formula": "K2AuAs", "space_group": "Cmcm", "share_of_atoms": 0.5, "formation_energy_eV_per_atom": -0.603, "structure_is_by_analogy": true}, {"formula": "K2AuSb", "space_group": "Cmcm", "share_of_atoms": 0.5, "formation_energy_eV_per_atom": -0.582, "structure_is_from": "the Materials Project"}], "energy_above_that_mixture_meV_per_atom": 3}, "structure": {"cell": {"a": 6.347, "b": 10.125, "c": 7.686}, "sites": [["K", "4d", 0, 0.1658, 0], ["K", "4e", 0.5, 0.1763, 0.3188], ["Au", "4c", 0.2638, 0, 0.6749], ["Sb", "2a", 0, 0, 0.4071], ["As", "2b", 0.5, 0, 0.9358]], "relaxed_in": "r²SCAN+rVV10", "before_relaxation": {"source": "a calculated one from the Open Quantum Materials Database", "space_group": "Amm2", "cell": {"a": 6.534, "b": 10.345, "c": 7.77}, "sites": [["K", "4d", 0, 0.1682, 0], ["K", "4e", 0.5, 0.1774, 0.3161], ["Au", "4c", 0.2625, 0, 0.6742], ["Sb", "2a", 0, 0, 0.4081], ["As", "2b", 0.5, 0, 0.9314]]}}, "notes_on_the_results": {"notes": ["The relaxed crystal is itself among the listed phases, one from OQMD.", "No moments survive from a start with parallel spins.", "The band gap is indirect, from the zone-boundary point k = (0, 1, 0) to Γ. The least direct gap lies at Γ. Here k is in the reciprocal axes of the conventional cell."], "on_the_method": {"known_error": "On compounds with a large volume per atom in our tests, it missed measured formation enthalpies by 0.06 eV per atom and volumes by 1.7% on average. Its competing phases and elements may have used any of our builds. Put on one zero, their energies agreed within 0.13 meV per atom in nine of ten, but about one magnetic run in fifty ended in another state."}}, "run_times": {"relaxation_and_ground_state": ["The learned potential PET-MAD, first guess at the structure, which DFT may not use (8 atoms): 18 s on 4 vCPUs (AMD EPYC).", "r²SCAN+rVV10 single point, 3 runs (8 atoms): from 12 s (3×3×3 k-mesh) to 26 s (150 k-points) on 4 vCPUs, summing to 52 s.", "r²SCAN+rVV10 relaxation (8 atoms, 36 k-points, 6 steps): 23 s on 4 vCPUs (Intel Xeon).", "r²SCAN+rVV10 single point with band energies, 2 runs (8 atoms, 36 k-points): 16 s (bands at 8 k-points) and 43 s (bands at 71 k-points) on 4 vCPUs (Intel Xeon).", "r²SCAN+rVV10+SOC single point with band energies, 2 runs (8 atoms, 3×3×3 k-mesh): 10 s (bands at 11 k-points) and 10 s (with a search for the band edges over many further k-points) on 16 vCPUs.", "Together these used 15 vCPU-minutes."]}}